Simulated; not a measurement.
{"formula": "CuTcCl6", "space_group": "C2/m", "property": "refractive index and optical absorption", "method": {"name": "r²SCAN+rVV10 by independent particles, moved to HSE06's gap, without excitons, local fields, phonons or spin–orbit coupling", "program": "dft", "known_error": "We have no test on magnets, and in our tests on 54 other crystals with direct gaps over 1.2 eV, it missed the refractive index measured below the gap by 3% on average."}, "notes": ["The onsets share the error of HSE06's gap. In our tests on 44 magnetic insulators of 3d metals, HSE06 missed the measured gap, mostly an edge of absorption, by 0.7 eV on average, and was usually too wide.", "The remaining notes are on the crystal's structure and ground state.", "r²SCAN binds monovalent Cu in halides too weakly against divalent Cu and the metal, by 0.3 to 0.5 eV for each Cu atom in our tests against measurement. So it makes the real CuCl, CuBr and CuI unstable, and halides with less Cu too stable.", "Without a U, the gap in r²SCAN+rVV10 of a compound with moments on an open d shell can be several times too narrow.", "r²SCAN+rVV10 can choose the wrong magnetic order, or give one to a crystal that really has none."], "caution": "Some of these results are doubtful; see the notes after them.", "values": {"refractive_index_at_long_wavelengths": 2.16, "electronic_permittivity": 4.65, "refractive_index_at_589_nm": 2.39, "refractive_index_at_589_nm_by_polarisation": {"at 45° from c": 2.29, "nearly perpendicular to the bc plane": 2.37, "at 45° from b": 2.49}, "birefringence_at_long_wavelengths": 0.128, "birefringence_at_589_nm": 0.202, "abbe_number": null, "onset_of_direct_absorption_at_1_per_μm_eV": 2.17, "onset_above_band_gap_eV": 0.36, "onset_of_direct_absorption_at_10_per_μm_eV": 3.29, "direct_absorption_at_589_nm_per_μm": 0, "efficiency_of_an_ideal_solar_cell_0.5_μm_thick_by_direct_absorption_percent": 12.7}, "structure": {"cell": {"a": 6.136, "b": 10.404, "c": 6.15, "beta": 112.89}, "sites": [["Cu", "2a", 0, 0, 0], ["Tc", "2d", 0, 0.5, 0.5], ["Cl", "4i", 0.2749, 0, 0.7271], ["Cl", "8j", 0.2397, 0.1548, 0.2422]], "relaxed_in": "r²SCAN+rVV10", "starting_structure": "a calculated one from the Alexandria database"}, "ground_state": {"method": "r²SCAN+rVV10", "program": "dft", "energy_above_hull_meV_per_atom": 24, "magnetic_order": "antiferromagnetic"}, "notes_on_the_results": {"notes": ["Every transition is moved up by 1.47 eV, which makes the least direct gap 2.15 eV, as in HSE06. The band gap in HSE06 is 1.81 eV, and without phonons nothing is absorbed between the two.", "The transition across r²SCAN+rVV10's least direct gap is forbidden or nearly so: its Kane energy 2|p|²/m is under 0.01 eV. The first transition at that point whose mean Kane energy is 1 eV or more lies 2.82 eV higher.", "Some polarisation reaches 1 per μm at 2.16 eV, and at 2.25 eV all of them do, a spread of 0.09 eV. The first polarisation lies at 30° from b and the last at 28° from c, 83° apart.", "Up to 9 eV, the mean ε₂, smoothed by 0.1 eV, has 7 peaks, of which the lowest in energy and the most prominent are 0.97 at 2.3 eV, 5.1 at 4.5 eV, 5.5 at 5.1 eV and 4.5 at 6.9 eV.", "The mean index doesn't rise from 656 nm to 486, where it is 2.29 and 2.18, so it has no Abbe number.", "Sunlight (AM1.5G) offers 19.4 mA/cm² above the band gap of 1.81 eV, of which a film 500 nm thick on a mirror, with no reflection at its front, absorbs 9.3 by direct transitions. With only the radiative loss of a perfect absorber with that gap, a film's efficiency would be 12.7%. With so indirect a gap a real film also absorbs with a phonon's help, as silicon does, and could be far more efficient. That is as uncertain as the absorption near the edge.", "The shift exceeds the gap that it corrects, so the strength of the absorption near the edge is uncertain. Where that absorption is strong, the index is uncertain too, even at long wavelengths. In a magnet one shift for all transitions is crude, and those within an ion's own shell, which colour many such crystals, are missing. Its magnetic order, with its orbitals, has less symmetry than the given structure, and so adds to any difference between polarisations. Domains, or warmth, would average that part out. Local fields would lower the index and the absorption most for light polarised perpendicular to its layers. In our tests on four layered semiconductors, that index less the one within the layers was 0.2 to 0.6 too high, so a large birefringence may be half the real one, and a small one many times too small or of the wrong sign."]}, "run_times": {"this_property": ["HSE06 single point with band energies (16 atoms, 18 k-points, bands at 9 k-points, spin-polarised): 54 s on 16 vCPUs (Intel Xeon).", "r²SCAN+rVV10 single point with independent-particle optics (16 atoms, 256 k-points, 154 bands, k·p interpolation between the k-points, spin-polarised): 2.7 min on 16 vCPUs (Intel Xeon).", "r²SCAN+rVV10 single point with independent-particle optics (16 atoms, 256 k-points, 1 k-point for the optics, 34 empty bands, spin-polarised): 92 s on 16 vCPUs (Intel Xeon).", "Together these used 82 vCPU-minutes."]}}